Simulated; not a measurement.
{"formula": "Pb3MgTa2O9", "space_group": "P-3m1", "property": "Bader charges", "method": {"name": "r²SCAN, with Bader's analysis of the density", "program": "our DFT code", "known_error": "In our tests on over 100 crystals, our DFT code's and VASP's mean charges of an element differed by 0.01 e in the median, and by about 0.3 e at most, in perchlorates, where our DFT code's match a calculation with all the electrons."}, "notes": ["A Bader charge is not an oxidation state: in a salt it's usually smaller, and in an alloy it also counts how the atoms share the space.", "Our own script averages the atoms' charges, and gives any maximum of the density on a bond between two like atoms of a non-metal or metalloid to those atoms.", "The values leave out spin–orbit coupling.", "The remaining notes are on the crystal's structure and ground state.", "In a wide-gap oxide of Ti, V, Nb, Ta, Mo or W, the gap in r²SCAN is typically 0 to 15% below the measured edge of absorption, by our tests.", "With spin–orbit coupling a gap in r²SCAN is usually too narrow, so it needn't be nearer the real one than the gap without."], "structure": {"cell": {"a": 5.688, "c": 6.991}, "sites": [["Pb", "1a", 0, 0, 0], ["Pb", "2d", "1/3", "2/3", 0.347], ["Mg", "1b", 0, 0, 0.5], ["Ta", "2d", "1/3", "2/3", 0.8239], ["O", "3e", 0.5, 0, 0], ["O", "6i", 0.1701, 0.8299, 0.6719]], "relaxed_in": "r²SCAN", "starting_structure": "a calculated one from the Open Quantum Materials Database"}, "values": {"mean_charges_e": {"Pb": 1.44, "Mg": 1.77, "Ta": 2.99, "O": -1.34}, "mean_basin_volumes_Å3": {"Pb": 19.6, "Mg": 4.5, "Ta": 8.7, "O": 12.8}}, "ground_state": {"method": "r²SCAN", "program": "our DFT code", "energy_above_hull_meV_per_atom": 37, "magnetic_order": "none"}, "run_times": {"this_property": ["Our DFT code, r²SCAN single point with Bader charges (15 atoms, 243 k-points): 26 s on 4 vCPUs (Intel Xeon)."]}}